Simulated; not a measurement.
{"formula": "Ba3Si6O9N4", "space_group": "P3", "property": "Seebeck coefficient against doping and temperature", "of": {"carriers": "holes"}, "method": {"name": "Boltzmann equation at a constant relaxation time, on r²SCAN's bands with spin–orbit coupling", "program": "The DFT code and BoltzTraP2 26.3.1"}, "notes": ["BoltzTraP2 interpolated the bands from 55 k-points that symmetry leaves distinct, and misses further points near the edges by about 1 meV.", "Each mass is that of one parabolic band with as many holes and the same conductivity or Seebeck coefficient.", "The values without an axis are for grains of all orientations side by side.", "While one sign of carrier conducts, the coefficient depends on how the relaxation time changes with energy, and not on its length. The second set of values has scattering in proportion to the density of states, which in doped crystals missed measurements by more, nearly always falling short, and sometimes had the wrong sign.", "The highest power factor is sought among the dopings of 10¹⁷ to 10²¹ per cm³ that give the coefficient the carriers' own sign, and leave the Fermi level within 0.5 eV of the gap.", "Doping only moves the Fermi level in the static crystal's bands, which is crude at 10²¹ per cm³. Phonon drag and polarons are left out, and whether the crystal can be so doped or so heated isn't calculated.", "The remaining notes are on the crystal's structure and ground state.", "The gap in r²SCAN is typically 20 to 30% too narrow, by our tests."], "caution": "Some of these results are doubtful; see the notes after them.", "structure": {"cell": {"a": 7.256, "c": 6.796}, "sites": [["Ba", "1a", 0, 0, 0], ["Ba", "1b", "1/3", "2/3", 0.1277], ["Ba", "1c", "2/3", "1/3", 0.1891], ["Si", "3d", 0.0403, 0.7868, 0.4843], ["Si", "3d", 0.451, 0.0738, 0.6962], ["O", "3d", 0.0097, 0.7205, 0.257], ["O", "3d", 0.1188, 0.4107, 0.5447], ["O", "3d", 0.3924, 0.016, 0.9226], ["N", "1a", 0, 0, 0.5333], ["N", "3d", 0.4251, 0.2942, 0.6319]], "relaxed_in": "r²SCAN", "starting_structure": "a calculated one from the Materials Project"}, "values": {"net_doping_per_cm3": [1e+18, 1e+19, 1e+20, 1e+21], "seebeck_coefficient_microvolt_per_K": {"300 K": [753, 555, 356, 154], "600 K": [784, 585, 386, 183], "900 K": [796, 598, 399, 195]}, "seebeck_coefficient_with_scattering_by_density_of_states_microvolt_per_K": {"300 K": [762, 564, 368, 188], "600 K": [813, 614, 416, 214], "900 K": [820, 621, 422, 218]}, "seebeck_coefficient_by_axis_microvolt_per_K": {"a": {"300 K": [763, 564, 366, 162], "600 K": [788, 590, 391, 186], "900 K": [798, 600, 400, 196]}, "c": {"300 K": [697, 498, 299, 90], "600 K": [741, 543, 344, 143], "900 K": [780, 581, 383, 187]}}, "conductivity_over_relaxation_time_1e18_per_ohm_m_s": {"300 K": [0.0042, 0.042, 0.42, 3.9], "600 K": [0.0033, 0.033, 0.33, 3.0], "900 K": [0.0027, 0.027, 0.26, 2.5]}, "conductivity_over_relaxation_time_by_axis_1e18_per_ohm_m_s": {"a": {"300 K": [0.0054, 0.054, 0.53, 5.1], "600 K": [0.0044, 0.044, 0.44, 4.2], "900 K": [0.0037, 0.037, 0.36, 3.4]}, "c": {"300 K": [0.0019, 0.019, 0.18, 1.3], "600 K": [0.00097, 0.0097, 0.095, 0.76], "900 K": [0.00068, 0.0068, 0.067, 0.58]}}, "fermi_level_below_the_valence_band_top_eV": {"300 K": [-0.17, -0.11, -0.05, 0.02], "600 K": [-0.39, -0.27, -0.15, -0.02], "900 K": [-0.61, -0.43, -0.25, -0.06]}, "conductivity_mass_in_electron_masses": {"300 K": [6.7, 6.7, 6.8, 7.3], "600 K": [8.6, 8.6, 8.7, 9.3], "900 K": [11, 11, 11, 11]}, "seebeck_mass_in_electron_masses": {"300 K": [7.5, 7.5, 7.4, 6.3], "600 K": [4.7, 4.7, 4.7, 4.1], "900 K": [3.5, 3.5, 3.4, 3.1]}, "highest_power_factor_over_relaxation_time_1e10_W_per_m_K2_s": {"300 K": 9.6, "600 K": 10, "900 K": 9.4}, "doping_at_that_power_factor_per_cm3": {"300 K": 7e+20, "600 K": 9e+20, "900 K": 1e+21}, "seebeck_coefficient_at_that_power_factor_microvolt_per_K": {"300 K": 192, "600 K": 197, "900 K": 199}, "gap_of_these_bands_eV": 5.12}, "ground_state": {"method": "r²SCAN", "program": "dft", "energy_above_hull_meV_per_atom": 0, "magnetic_order": "none"}, "notes_on_the_results": {"notes": ["The holes are so heavy that they may hop rather than move in bands, which the calculation assumes.", "The bands have a gap of 5.12 eV, against a gap of 5.12 eV without spin–orbit coupling.", "Within 0.3 eV of their top, the valence bands have maxima at a point near k = (0.33, 0.33, 0.27) (2 valleys), at a point near k = (0.33, 0.33, 0.27) (2 valleys, with one spin, 0.16 eV lower) and at a point near k = (0.33, 0.33, 0.25) (2 valleys, with one spin, 0.18 eV lower). Here k is in the reciprocal axes of the conventional cell. Valleys with a barrier of under 15 meV between them count as one. Where the coupling parts the spins, a valley that is named for a point may lie beside it."], "on_the_method": {"known_error": "In our only tests with gaps over 1 eV in r²SCAN, on three oxides and TiCoSb, whose gaps reach 2.2 eV, it fell short of all 14 measured coefficients, typically by a third."}}, "run_times": {"this_property": ["r²SCAN+SOC single point with band energies, 3 runs (22 atoms, 4×4×4 k-mesh): from 20 s (bands at 4 k-points) to 61 s (bands at 63 k-points) on 16 vCPUs (AMD EPYC), summing to 1.9 min.", "BoltzTraP2, band interpolation and Boltzmann transport (22 atoms, 20 bands, 55 irreducible k-points): 7 s on 4 vCPUs (AMD EPYC).", "BoltzTraP2, band interpolation and search for valleys (22 atoms, 20 bands, 55 irreducible k-points): 3 s on 4 vCPUs (AMD EPYC).", "Together these used 30 vCPU-minutes."]}}